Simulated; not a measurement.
{"formula": "BaCaF", "space_group": "P4/nmm", "property": "electric field gradients and quadrupole couplings", "method": {"name": "r²SCAN+rVV10", "program": "dft", "known_error": "In our tests on 74 crystals, none a known magnet or with a U, 83 quadrupole couplings lay typically 10% from the measured ones, but small ones can be far off, and in four salts with nearly degenerate d orbitals Fe's Mössbauer splittings were mostly 1.6 to 3 times too large."}, "notes": ["The gradients are for atoms at rest. Vzz is the tensor's principal value of largest size. A coupling is the size of eQVzz/h, for the isotope's tabulated quadrupole moment Q (Stone, IAEA, INDC(NDS)-0833, 2021).", "The gradients are those of the magnetic state, whose order, uneven filling of the orbitals or slight distortion can give a site a gradient or an asymmetry that the structure's symmetry forbids. Where it makes a site's atoms differ, the largest is given. An NQR line leaves out the hyperfine field of that order, which would split it.", "The remaining notes are on the crystal's structure and ground state.", "Without a U, r²SCAN+rVV10 can turn an insulating oxide or halide with moments into a metal.", "r²SCAN+rVV10 can give a metal moments that are too large, or that the real one lacks, and can choose the wrong order."], "caution": "Some of these results are doubtful; see the notes after them.", "values": {"sites": {"Ba": {"Vzz_1e21_V_per_m2": -13.2, "asymmetry": 0.0, "Vzz_axis": "along c", "isotope": "137Ba", "quadrupole_coupling_size_MHz": 75.5, "highest_NQR_line_MHz": 37.7}, "Ca": {"Vzz_1e21_V_per_m2": -1.4, "asymmetry": 0.0, "isotope": "43Ca", "quadrupole_coupling_size_MHz": 1.38, "highest_NQR_line_MHz": 0.297}, "F": {"Vzz_1e21_V_per_m2": 0.29, "asymmetry": 0.0}}}, "structure": {"origin_choice": 2, "cell": {"a": 3.943, "c": 13.251}, "sites": [["Ba", "2c", 0.25, 0.25, 0.3574], ["Ca", "2c", 0.25, 0.25, 0.9049], ["F", "2a", 0.75, 0.25, 0]], "relaxed_in": "r²SCAN+rVV10", "starting_structure": "a calculated one from the Alexandria database"}, "ground_state": {"method": "r²SCAN+rVV10", "program": "dft", "energy_above_hull_meV_per_atom": 55, "magnetic_order": "antiferromagnetic"}, "notes_on_the_results": {"notes": ["At Ca and F, a coarser mesh of k-points may change the gradient by up to a quarter, or by 0.04 × 10²¹ V/m² where it is small."]}, "run_times": {"this_property": ["r²SCAN+rVV10 single point with electric field gradients, 2 runs (12 atoms, spin-polarised): 59 s (512 k-points) and 68 s (242 k-points) on 16 vCPUs."]}}